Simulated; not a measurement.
{"formula": "BaNbO2N", "space_group": "P4/mmm", "property": "band gap", "method": {"name": "HSE06, without phonons or spin–orbit coupling, but for the values that name the coupling", "program": "dft", "known_error": "In our tests on 150 semiconductors to which it gave 1 to 4 eV, HSE06 missed the measured gap by 0.3 eV on average, and was up to about 1 eV too narrow in ionic ones."}, "notes": ["The change that spin–orbit coupling makes to the gap is from HSE06 made self-consistent with it."], "values": {"band_gap_eV": 1.05, "gap_type": "direct", "valence_top_at": "Γ", "conduction_bottom_at": "Γ", "least_direct_gap_eV": 1.05, "band_gap_with_spin_orbit_eV": 1.01, "least_direct_gap_with_spin_orbit_eV": 1.01}, "measured": ["Measured on BaNbO2N (perovskite, Pm-3m): band gap 1.7 eV.", "Measured on BaNbO2N (alloy, Pm-3m): band gap 1.79 eV (diffuse reflectance).", "Measured on BaNbO2N (alloy, Pm-3m): band gap 1.8 eV (optical absorption edge)."], "structure": {"cell": {"a": 4.117, "c": 4.098}, "sites": [["Ba", "1a", 0, 0, 0], ["Nb", "1d", 0.5, 0.5, 0.5], ["O", "2e", 0, 0.5, 0.5], ["N", "1c", 0.5, 0.5, 0]], "relaxed_in": "r²SCAN", "starting_structure": "a calculated one from the Materials Project"}, "ground_state": {"method": "r²SCAN", "program": "dft", "energy_above_hull_meV_per_atom": 88, "band_gap_eV": 0.24, "magnetic_order": "none"}, "notes_on_the_results": {"notes": ["The remaining notes are on the crystal's structure and ground state.", "The crystal lies 88 meV per atom above another structure of this formula, one from our own calculations in space group Pmc2_1."]}, "run_times": {"this_property": ["HSE06 single point with band energies (5 atoms, 250 k-points, bands at 4 k-points): 21 s on 16 vCPUs (AMD EPYC).", "r²SCAN+SOC single point with band energies (5 atoms, 180 k-points, with a search for the band edges over many further k-points): 10 s on 4 vCPUs (Intel Xeon Platinum 8488C).", "HSE06+SOC single point (5 atoms, 250 k-points): 40 s on 16 vCPUs (Intel Xeon).", "Together these used 17 vCPU-minutes."]}}